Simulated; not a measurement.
{"formula": "Na2PbUBr8", "space_group": "P2/m", "property": "refractive index and optical absorption", "method": {"name": "r²SCAN+U by independent particles, moved to HSE06's gap, without excitons, local fields, phonons or spin–orbit coupling", "program": "dft", "known_error": "We have no test on magnets, and in our tests on 54 other crystals with direct gaps over 1.2 eV, it missed the refractive index measured below the gap by 3% on average."}, "notes": ["Spin–orbit coupling, which is left out, splits a partly filled f shell, and may change the gap and this spectrum markedly.", "The onsets share the error of HSE06's gap. We have no test on such magnets, and in our tests on four magnetic dioxides of actinides HSE06 missed the measured gap by 0.3 eV on average.", "Coordinates of k are in the reciprocal axes of the conventional cell.", "The remaining notes are on the crystal's structure and ground state.", "The ground state's moments on uranium are the spins alone, without the orbital moments that spin–orbit coupling brings. The real moments on uranium, and their order, may be quite different, or they may vanish.", "In our tests on UO₂, CeO₂ and CeF₃, the gap in r²SCAN+U was about 1 to 3 eV too narrow (against the measured gaps in Chen and Kaltsoyannis, J. Phys. Chem. C 126, 11426, 2022; Lukens et al., Chemical Science, 2023; and Itoh et al., Journal of Luminescence, 2009).", "r²SCAN+U can choose the wrong magnetic order, or give one to a crystal that really has none."], "caution": "Some of these results are doubtful; see the notes after them.", "structure": {"cell": {"a": 6.685, "b": 8.913, "c": 7.027, "beta": 92.45}, "sites": [["Na", "2i", 0, 0.2393, 0], ["Pb", "1g", 0.5, 0, 0.5], ["U", "1h", 0.5, 0.5, 0.5], ["Br", "2m", 0.2337, 0, 0.1594], ["Br", "2n", 0.2448, 0.5, 0.1765], ["Br", "4o", 0.2685, 0.2718, 0.6561]], "relaxed_in": "r²SCAN+U (U = 1 eV on uranium)", "starting_structure": "a calculated one from the Alexandria database"}, "values": {"refractive_index_at_long_wavelengths": 1.87, "electronic_permittivity": 3.48, "refractive_index_at_589_nm": 1.93, "refractive_index_at_589_nm_by_polarisation": {"at 36° from a": 1.86, "nearly perpendicular to the ac plane": 1.95, "at 39° from c": 1.98}, "birefringence_at_long_wavelengths": 0.101, "birefringence_at_589_nm": 0.124, "abbe_number": null, "onset_of_direct_absorption_at_1_per_μm_eV": 2.92, "onset_above_band_gap_eV": 0.67, "onset_of_direct_absorption_at_10_per_μm_eV": 3.67, "direct_absorption_at_589_nm_per_μm": 0, "efficiency_of_an_ideal_solar_cell_0.5_μm_thick_by_direct_absorption_percent": 6.5}, "ground_state": {"method": "r²SCAN+U", "program": "dft", "energy_above_hull_meV_per_atom": 37, "magnetic_order": "ferromagnetic", "kind_of_order_is_decided_in_this_method": false}, "notes_on_the_results": {"notes": ["Every transition is moved up by 1.05 eV, which makes the least direct gap 2.28 eV, as in HSE06. The band gap in HSE06 is 2.25 eV, and without phonons nothing is absorbed between the two.", "The transition across r²SCAN+U's least direct gap, at the zone-boundary point k = (0.5, 0.5, 0), is forbidden or nearly so: its Kane energy 2|p|²/m is under 0.01 eV. No transition at that point up to 3.0 eV higher has a mean Kane energy of 1 eV.", "Direct absorption that is under 1 per μm, but can still matter in a thick piece, begins at the least direct gap of 2.28 eV.", "Some polarisation reaches 1 per μm at 2.34 eV, but from 2.42 to 2.86 eV none does, and only at 3.56 eV do they all. The first polarisation lies at 44° from b and the last at 23° from b, 30° apart. In between, the strongest absorption falls back to 0.41 per μm, at 2.70 eV.", "Up to 9 eV, the mean ε₂, smoothed by 0.1 eV, has peaks of 0.60 at 3.7 eV, 4.4 at 5.8 eV and 5.1 at 6.6 eV.", "The mean index rises by 0.0430 from 656 to 486 nm, for an Abbe number of 21.6, which doesn't count, since the crystal absorbs at or near those wavelengths.", "Sunlight (AM1.5G) offers 9.7 mA/cm² above the band gap of 2.25 eV, of which a film 500 nm thick on a mirror, with no reflection at its front, absorbs 3.6. With only the radiative loss of a perfect absorber with that gap, a film's efficiency would be 6.5%.", "In a magnet one shift for all transitions is crude, and those within an ion's own shell, which colour many such crystals, are missing. Its magnetic order, with its orbitals, has less symmetry than the given structure, and so adds to any difference between polarisations. Domains, or warmth, would average that part out. With Pb and uranium, spin–orbit coupling could lower the edge by anything from almost nothing to about 1.2 eV, and no value from this spectrum is corrected for that. If p, d or f levels of Pb and uranium form a band edge, spin–orbit coupling mixes them, which can brighten a weak or forbidden transition, though not one that parity forbids, and can shrink the spread between polarisations. r²SCAN+U misplaces the f levels of uranium, so the transitions from or to them are unreliable.", "A weaker band lies below the main absorption, and the onset at 1 per μm may be either's.", "The remaining notes are on the crystal's structure and ground state.", "The magnetic order is undecided, since the lowest states are too close to rank with confidence.", "An order of the f orbitals strains the crystal by up to 0.2% and shifts atoms by up to 0.02 Å, which is averaged out in the structure that is given."]}, "run_times": {"this_property": ["HSE06 single point with band energies, 2 runs (12 atoms, 3×3×3 k-mesh, bands at 7 k-points, spin-polarised): 31 to 45 min each on 16 vCPUs.", "PBEsol+U single point, 2 runs (12 atoms, 8 k-points, spin-polarised): 22 s to 3.2 min each on 4 vCPUs (Intel Xeon).", "PBEsol+U search for the lowest filling of the orbitals (12 atoms, 8 k-points, spin-polarised, light settings): 4.0 min on 4 vCPUs (Intel Xeon).", "r²SCAN+U single point with independent-particle optics, 2 runs (12 atoms, 108 k-points, spin-polarised): 2.5 min (1 k-point for the optics, 33 empty bands) and 8.0 min (84 empty bands, k·p interpolation between the k-points) on 16 vCPUs.", "Together these used 24 vCPU-hours."]}}